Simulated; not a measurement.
{"series": "Loss of X from HfClX3 as a radical, in the gas", "what_changes": "the ligand X", "about": "These values are gathered from the members' own records, and the series may have further members that aren't given here. A pair of members is compared in the methods that have both. The methods disagree on it if two put it in opposite orders, each by more than any stated margin, and it's otherwise too close to tell if one is within that margin. Signs are counted likewise. A percentage is null where the mean size is within the margin. Agreement between methods doesn't show that they're right.", "quantities": [{"quantity": "the reaction's enthalpy at 298 K, in kJ/mol", "methods_and_checks": ["Single points, in Gaussian bases, on PBE0-D3(BJ) structures, with shared vibrational and spin–orbit terms. CCSD(T) is in a triple-zeta basis, with MP2's correction to quadruple zeta. A member may never have been made. The check that follows covers only the members that are marked as within it. On 30 measured transition metals' bond enthalpies (nearly all to F, Cl or methyl, and none of them to Zr or Hf), ωB97M-V is off by a mean of 18 kJ/mol (4.8%), and passes the marks that were set beforehand."], "members": [{"member": "HfF3Cl (X = F)", "ωB97M-V": 663.3, "PBE0-D3(BJ)": 647.8, "r²SCAN-D4": 661.8, "ωB97M(2)": 659.2, "CCSD(T)": 671.8}, {"member": "HfCl(NH2)3 (X = NH2, amido)", "ωB97M-V": 447.3, "PBE0-D3(BJ)": 431.2, "r²SCAN-D4": 425.1, "ωB97M(2)": 447.8, "CCSD(T)": 444.4}, {"member": "HfCl(NMe2)3 (X = NMe2, dimethylamido)", "ωB97M-V": 402.8, "PBE0-D3(BJ)": 384.7, "r²SCAN-D4": 376.0, "ωB97M(2)": 409.8, "CCSD(T)": 408.5}, {"member": "HfCl(OH)3 (X = OH, hydroxo)", "ωB97M-V": 544.6, "PBE0-D3(BJ)": 528.5, "r²SCAN-D4": 532.2, "ωB97M(2)": 543.5, "CCSD(T)": 549.3}, {"member": "HfCl(OMe)3 (X = OMe, methoxo)", "ωB97M-V": 490.7, "PBE0-D3(BJ)": 472.0, "r²SCAN-D4": 469.7, "ωB97M(2)": 495.1, "CCSD(T)": 505.9}, {"member": "HfCl(OiPr)3 (X = OiPr, isopropoxo)", "ωB97M-V": 505.3, "PBE0-D3(BJ)": 486.8, "r²SCAN-D4": 481.8, "ωB97M(2)": 508.9, "CCSD(T)": 520.0}], "agreement": {"margin": 4.0, "all methods": {"on_each_member's_sign": {"agree": 6, "disagree": 0}, "on_each_pair's_order": {"agree": 15, "disagree": 0}}, "PBE0-D3(BJ) against ωB97M-V": {"on_each_member's_sign": {"agree": 6, "disagree": 0}, "on_each_pair's_order": {"agree": 15, "disagree": 0}, "mean_difference": -17.2, "mean_absolute_difference_as_percent_of_the_mean_size": 3.4, "mean_absolute_difference_in_changes_between_members_as_percent_of_their_mean_size": 1.6}, "r²SCAN-D4 against ωB97M-V": {"on_each_member's_sign": {"agree": 6, "disagree": 0}, "on_each_pair's_order": {"agree": 15, "disagree": 0}, "mean_difference": -17.9, "mean_absolute_difference_as_percent_of_the_mean_size": 3.5, "mean_absolute_difference_in_changes_between_members_as_percent_of_their_mean_size": 10.0}, "ωB97M(2) against ωB97M-V": {"on_each_member's_sign": {"agree": 6, "disagree": 0}, "on_each_pair's_order": {"agree": 15, "disagree": 0}, "mean_difference": 1.72, "mean_absolute_difference_as_percent_of_the_mean_size": 0.7, "mean_absolute_difference_in_changes_between_members_as_percent_of_their_mean_size": 4.7}, "CCSD(T) against ωB97M-V": {"on_each_member's_sign": {"agree": 6, "disagree": 0}, "on_each_pair's_order": {"agree": 15, "disagree": 0}, "mean_difference": 7.65, "mean_absolute_difference_as_percent_of_the_mean_size": 1.7, "mean_absolute_difference_in_changes_between_members_as_percent_of_their_mean_size": 7.7}}}, {"quantity": "the length of the bond that breaks, in Å", "methods_and_checks": ["Relaxed in PBE0-D3(BJ), in the DFT code. On 33 measured gas-phase bond lengths, PBE0-D3(BJ) is off by a mean of 0.009 Å (0.5%), and passes the marks that were set beforehand."], "members": [{"member": "HfF3Cl (X = F)", "PBE0-D3(BJ)": 1.881}, {"member": "HfCl(NH2)3 (X = NH2, amido)", "PBE0-D3(BJ)": 2.012}, {"member": "HfCl(NMe2)3 (X = NMe2, dimethylamido)", "PBE0-D3(BJ)": 2.01}, {"member": "HfCl(OH)3 (X = OH, hydroxo)", "PBE0-D3(BJ)": 1.908}, {"member": "HfCl(OMe)3 (X = OMe, methoxo)", "PBE0-D3(BJ)": 1.898}, {"member": "HfCl(OiPr)3 (X = OiPr, isopropoxo)", "PBE0-D3(BJ)": 1.899}]}]}